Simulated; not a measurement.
{"formula": "Bi3B5O12", "space_group": "Pnma", "property": "band gap", "method": {"name": "HSE06, without phonons or spin–orbit coupling, but for the values that name the coupling", "program": "dft", "known_error": "In our tests on 56 compounds of Tl, Pb or Bi, HSE06 without spin–orbit coupling missed the measured gap by 0.5 eV on average, and was usually too wide."}, "notes": ["HSE06's band edges were sought on its k-mesh, at points where the ground state's bands lie at or near their edges, and where its own levels pointed to a narrower gap. So a place that symmetry doesn't fix is usually taken from those bands, and is only rough.", "The change that spin–orbit coupling makes to the gap is from HSE06 made self-consistent with it.", "HSE06's band edges weren't searched for again with the coupling, so its gap with that may really be narrower.", "In our tests on 16 gaps under 4 eV, HSE06 with the coupling was 0.2 eV narrower than measured on average, and it can be 1 eV narrower in an ionic crystal.", "Coordinates of k are in the reciprocal axes of the conventional cell."], "caution": "The crystal's structure or ground state is in some doubt; see the notes after the results.", "values": {"band_gap_eV": 4.7, "gap_type": "indirect", "valence_top_at": "Γ", "conduction_bottom_at": "zone-boundary point k = (0, 0.5, 0)", "least_direct_gap_eV": 4.9, "least_direct_gap_at": "near k = (0, 0.42, 0)", "band_gap_with_spin_orbit_eV": 4.26, "least_direct_gap_with_spin_orbit_eV": 4.39}, "structure": {"cell": {"a": 6.524, "b": 7.714, "c": 18.446}, "sites": [["Bi", "4c", 0.0374, 0.25, 0.1857], ["Bi", "8d", 0.0136, 0.5149, 0.5968], ["B", "4c", 0.2043, 0.25, 0.9888], ["B", "4c", 0.3315, 0.25, 0.4812], ["B", "4c", 0.4352, 0.25, 0.6109], ["B", "8d", 0.1285, 0.5954, 0.2313], ["O", "4c", 0.0291, 0.25, 0.0405], ["O", "4c", 0.1378, 0.25, 0.9141], ["O", "4c", 0.1849, 0.25, 0.4265], ["O", "4c", 0.276, 0.25, 0.5532], ["O", "4c", 0.3399, 0.25, 0.1476], ["O", "4c", 0.3789, 0.25, 0.7692], ["O", "8d", 0.1126, 0.5932, 0.1569], ["O", "8d", 0.1488, 0.057, 0.2666], ["O", "8d", 0.1739, 0.5914, 0.5011]], "relaxed_in": "r²SCAN+rVV10", "starting_structure": "a calculated one from the Materials Project"}, "ground_state": {"method": "r²SCAN+rVV10", "program": "dft", "energy_above_hull_meV_per_atom": 16, "band_gap_eV": 3.86, "band_gap_with_spin_orbit_eV": 3.44, "magnetic_order": "none"}, "notes_on_the_results": {"notes": ["The remaining notes are on the crystal's structure and ground state.", "The ground state's band edges weren't searched for again with spin–orbit coupling, so its gap with that may be too wide."]}, "run_times": {"this_property": ["HSE06 single point with band energies, 2 runs (80 atoms, 9 k-points): 78 s (bands at 3 k-points) and 1.7 min (bands at 11 k-points) on 32 vCPUs (AMD EPYC).", "HSE06+SOC single point with band energies (80 atoms, 9 k-points, bands at 3 k-points): 38 min on 8 vCPUs (Intel Xeon).", "Together these used 6.7 vCPU-hours."]}}